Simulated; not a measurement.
{"formula": "LiTl4F5", "space_group": "I4/m", "property": "spin–orbit splittings at the band edges", "method": {"name": "r²SCAN with spin–orbit coupling", "program": "dft", "known_error": "In our tests on 11 semiconductors with no atom heavier than tellurium, r²SCAN's split-off energies were typically 5% under the measured ones (in Carrier and Wei, arXiv:cond-mat/0403409), while its gaps are usually too narrow, and its spin splittings have had only one test against measurement (Sakano et al., arXiv:1205.3005)."}, "notes": ["The bands, and so the gap, were made self-consistent with spin–orbit coupling, with no atom moved.", "The crystal has an inversion, which with time reversal keeps every level twofold, so no band's spins are split.", "The remaining notes are on the crystal's structure and ground state.", "Without spin–orbit coupling, the gap in r²SCAN of a halide of Tl or Pb is typically about 10% too narrow.", "With spin–orbit coupling a gap in r²SCAN is usually too narrow, so it needn't be nearer the real one than the gap without."], "values": {"r²SCAN_gap_without_the_coupling_eV": 2.85, "r²SCAN_gap_with_the_coupling_eV": 2.73, "valence_top_at": "Γ", "conduction_bottom_at": "Γ", "valence_spin_splitting_meV": 0, "valence_spin_splitting_coefficient_α_eV_Å": 0, "conduction_spin_splitting_meV": 0, "conduction_spin_splitting_coefficient_α_eV_Å": 0}, "structure": {"cell": {"a": 9.671, "c": 3.894}, "sites": [["Li", "2a", 0, 0, 0], ["Tl", "8h", 0.2304, 0.4394, 0], ["F", "2b", 0, 0, 0.5], ["F", "8h", 0.1381, 0.1668, 0]], "relaxed_in": "r²SCAN", "starting_structure": "a calculated one from the Alexandria database"}, "ground_state": {"method": "r²SCAN", "program": "dft", "energy_above_hull_meV_per_atom": 11, "magnetic_order": "none"}, "notes_on_the_results": {"notes": ["Without the coupling, neither edge is a threefold level that lies clear of the other bands, so no split-off energy is given."]}, "run_times": {"this_property": ["r²SCAN+SOC single point with band energies (10 atoms, 48 k-points, with a search for the band edges over many further k-points): 12 s on 16 vCPUs (Intel Xeon)."]}}